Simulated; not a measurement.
{"formula": "ZrCuSiP", "space_group": "P4/nmm", "property": "surface energy and work function", "of": {"face": "(0 0 1)", "terminations": ["2 Cu, with P at 1.61 Å beneath it as cut", "P, with Zr at 0.97 Å beneath it as cut"]}, "method": {"name": "r²SCAN on a slab", "program": "dft", "known_error": "In our r²SCAN tests, work functions were 0.2 eV too low on average and up to 0.7 (37 faces of 16 crystals), and five elements' mean surface energies within 21% of measurement; compounds' are untested."}, "notes": ["The surface stress is rough: in our test on one face of a metal, it went from 0.8 to 1.9 N/m with the mesh and the thickness.", "The cut breaks 31.2 Cu–P (2.41 Å) and 31.2 Zr–Cu (3.14 Å) bonds per nm², for the two new faces together.", "The slab's two sides differ, so its energy and stress are their means, and any pair of numbers is in the order of the terminations.", "The slab is bare and stoichiometric. A learned potential (PET-OMat) chose its cut and starting positions, from which r²SCAN relaxed it, with its middle held. A reconstruction may have been missed, and no other thickness was tried."], "values": {"mean_surface_energy_J_per_m2": 1.67, "work_function_eV": [4.92, 5.26], "mean_tensile_surface_stress_averaged_over_directions_N_per_m": 1.2, "outer_atoms_move_out_from_slab_middle_A": [{"Cu": -0.13}, {"P": -0.15}]}, "structure": {"origin_choice": 2, "cell": {"a": 3.578, "c": 9.511}, "sites": [["Zr", "2c", 0.25, 0.25, 0.2714], ["Cu", "2a", 0.75, 0.25, 0], ["Si", "2b", 0.75, 0.25, 0.5], ["P", "2c", 0.25, 0.25, 0.831]], "relaxed_in": "r²SCAN", "starting_structure": "a calculated one from the Materials Project", "slab": {"atoms": 16, "thickness_A": 19.0, "surface_cell": {"a": 3.58, "b": 3.58, "gamma": 90.0}}}, "ground_state": {"method": "r²SCAN", "program": "dft", "energy_above_hull_meV_per_atom": 18, "magnetic_order": "none"}, "run_times": {"this_property": ["The learned potential PET-OMat, first guess at the structure, which DFT may not use (8 atoms): 9 s on 4 vCPUs (Intel Xeon).", "The learned potential PET-OMat, screening and relaxations of candidate slabs, 3 runs (at most 112 atoms): from 21 s (1 face) to 2.4 min (12 faces) on 16 vCPUs, summing to 3.1 min.", "r²SCAN relaxation in a fixed cell, 3 runs (cell with vacuum): from 73 s (16 atoms, 121 k-points, 6 steps) to 4.8 min (40 atoms, 32 k-points, 5 steps) on 16 vCPUs (Intel Xeon), summing to 10 min.", "r²SCAN single point, 3 runs (cell with vacuum): from 28 s (16 atoms, 256 k-points) to 89 s (40 atoms, 66 k-points) on 16 vCPUs, summing to 2.9 min.", "r²SCAN single point, 3 runs (8 atoms): from 28 s (1,792 k-points) to 2.8 min (1,980 k-points) on 4 vCPUs, summing to 4.2 min.", "Together these used 4.6 vCPU-hours.", "These runs were for 3 cuts of its faces together."]}}